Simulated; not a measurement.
{"formula": "Li2HfO3", "space_group": "C2/c", "property": "point defect", "of": {"defect": "F on O's site", "site": ["O", "8f", 0.2298, 0.4243, 0.5135]}, "method": {"name": "HSE06 supercell at one k-point, with the atoms held where r²SCAN left them after a search in PBEsol, and corrected for its size", "program": "VASP 6.6.1, with our DFT code for the band gap and the permittivities, and pydefect 0.10.1 for the correction"}, "notes": ["Only the nearest neighbours are listed, so longer bonds may be left out.", "The remaining notes are on the crystal's structure and ground state.", "The gap in r²SCAN is typically 20 to 30% too narrow, by our tests."], "caution": "Some of these results are doubtful; see the notes after them.", "values": {"host_band_gap_eV": 6.02, "stable_charges": [1, 0], "further_charges_may_be_stable": true, "transition_levels": [{"charges": "+1/0", "above_valence_band_eV": null, "below_conduction_band_eV": null}]}, "structure": {"cell": {"a": 5.363, "b": 8.967, "c": 5.359, "beta": 112.29}, "sites": [["Li", "4e", 0, 0.2407, 0.25], ["Li", "4e", 0, 0.9249, 0.25], ["Hf", "4e", 0, 0.5913, 0.25], ["O", "4c", 0.25, 0.25, 0], ["O", "8f", 0.2298, 0.4243, 0.5135]], "relaxed_in": "r²SCAN", "starting_structure": "a calculated one from the Materials Cloud three-dimensional crystals database, as copied in the data set Massive Atomic Diversity"}, "ground_state": {"method": "r²SCAN", "program": "our DFT code", "energy_above_hull_meV_per_atom": 0, "magnetic_order": "none"}, "notes_on_the_results": {"notes": ["Charges from +1 to −3 were calculated, in a supercell of 96 atoms whose images lie 10.7 Å apart. There, at one mean-value k-point, away from Γ, VASP relaxed 20 defect structures with PBEsol, and then, with r²SCAN, the best at each charge that the defect held. A relaxation stops, often at its first step in the second functional, once it is predicted to gain under 4 meV more in the first or 8 meV in the second, and that gain is counted. One that runs out of steps may have up to 50 meV left. The size correction (after Kumagai and Oba) uses a static permittivity of 19 to 47 by axis. Of two sites it is on the one that is lowest at a charge of +1, by 0.27 eV in PBEsol. Its other charges were started only there, and on another site its levels may differ.", "VASP then ran HSE06 on two of the defect's structures and on the perfect cell, with the atoms held. Those are the states that were stable in r²SCAN or might become so, and the hybrid hasn't tested any other charge. The valence-band top is the perfect cell's highest level, moved by r²SCAN's step from its k-point to the true top, and the gap of 6.0 eV is HSE06's by our DFT code. These values leave out spin–orbit coupling, which narrows the ground state's gap by 0.02 eV.", "As the Fermi level rises through the gap, the defect's charge goes from +1 to 0. (+1/0) isn't settled: at a charge of 0, the study in r²SCAN, with self-interaction taken out, traps its electron, and the hybrid binds it less than that study does, and by under 0.6 eV if at all, on a structure from that study. It isn't known whether the defect can turn negative.", "Counting from the valence-band top, the study from r²SCAN's energies, in the same gap, has (+1/0) at 5.34 eV. That study's energy at a charge of 0 isn't plain r²SCAN's, whose self-interaction tends to spread a carrier. The trapped electron's energy is taken from its orbital, as calculated in the same structure without that carrier.", "At a charge of +1, it has 3 Li at 2.10 to 2.38 Å and 2 Hf at 2.22 to 2.26 Å, where O had 4 Li at 2.03 to 2.38 Å and 2 Hf at 2.09 Å (of which 1 Li is now 2.64 Å away).", "With self-interaction taken out, the study in r²SCAN traps an electron 0.68 eV from the conduction-band bottom, at a charge of 0. Methods can differ by half an eV or more on such a carrier, even on one structure.", "These further numbers aren't settled. A state at a charge of 0 isn't counted, since a carrier is bound less than in r²SCAN with its self-interaction taken out. If it is counted, then by HSE06's own states, at +1 and 0, (+1/0) lies 0.05 eV below the conduction-band bottom.", "No starting structure put a second electron into the first one's distortion, so a state with two may lie lower than any here, which would deepen its level or add one.", "HSE06 often makes so wide a gap too narrow, by a few tenths of an eV or, in the widest, by over 2 eV, so levels may lie further from one edge or both than is given, and one just inside the true gap may be missed."], "on_the_method": {"known_error": "Twenty donors' levels were 0.13 eV from measured ones on average, but the eight deeper than 0.1 eV were 0.3 off and the worst 1.2."}}, "run_times": {"this_property": ["Our DFT code, r²SCAN single point (12 atoms, 84 k-points): 6 s on 4 vCPUs (Intel Xeon 6975P-C).", "Our DFT code, HSE06 single point with band energies (12 atoms, 60 k-points, bands at 3 k-points): 42 s on 16 vCPUs (Intel Xeon).", "Our DFT code, r²SCAN single point with band energies (12 atoms, 180 k-points, bands at 4 k-points): 26 s on 4 vCPUs (Intel Xeon 6975P-C).", "Our DFT code, r²SCAN DFPT Γ-point phonons, permittivity and Born charges with their ground state (12 atoms, 84 k-points, further k-points of its own for the field's response): 33 s on 4 vCPUs (AMD EPYC 9R45).", "pydefect, finite-size charge corrections, 26 runs: 1 to 6 s each on 4 vCPUs, summing to 81 s.", "Its runs, timed or not, include those on the perfect crystal, and the semilocal search for the defect's structures."]}}